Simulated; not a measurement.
{"formula": "SrCa3S4", "space_group": "Cmmm", "property": "band gap", "method": {"name": "HSE06, without phonons or spin–orbit coupling, but for the values that name the coupling", "program": "dft", "known_error": "In our tests on 150 semiconductors to which it gave 1 to 4 eV, HSE06 missed the measured gap by 0.3 eV on average, and was up to about 1 eV too narrow in ionic ones."}, "notes": ["Coordinates of k are in the reciprocal axes of the conventional cell."], "structure": {"cell": {"a": 8.187, "b": 11.575, "c": 4.09}, "sites": [["Sr", "2a", 0, 0, 0], ["Ca", "2b", 0.5, 0, 0], ["Ca", "4f", 0.25, 0.25, 0.5], ["S", "4h", 0.259, 0, 0.5], ["S", "4i", 0, 0.2545, 0]], "relaxed_in": "r²SCAN", "starting_structure": "a calculated one from the Alexandria database"}, "values": {"band_gap_eV": 3.4, "gap_type": "direct", "valence_top_at": "Γ", "conduction_bottom_at": "Γ", "least_direct_gap_eV": 3.4, "band_gap_with_spin_orbit_eV": 3.37}, "ground_state": {"method": "r²SCAN", "program": "dft", "energy_above_hull_meV_per_atom": 15, "band_gap_eV": 2.81, "magnetic_order": "none"}, "notes_on_the_results": {"notes": ["The conduction bands are as low at the zone-boundary point k = (0, 1, 0.5), to within 0.01 eV.", "The gap with spin–orbit coupling is HSE06's, less the 0.03 eV that the coupling takes from the gap in r²SCAN on this structure."]}, "run_times": {"this_property": ["HSE06 single point with band energies (8 atoms, 54 k-points, bands at 1 k-point): 21 s on 16 vCPUs (Intel Xeon).", "r²SCAN+SOC single point with band energies (8 atoms, 54 k-points, with a search for the band edges over many further k-points): 11 s on 16 vCPUs (AMD EPYC).", "Together these used 8.5 vCPU-minutes.", "Of these, the runs added for a study of the band edges with spin–orbit coupling (methods run: r²SCAN+SOC) used 2.9 vCPU-minutes.", "A calculation may also rest on runs that weren't added for it."]}}